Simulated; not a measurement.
{"formula": "Cu2Ag5", "space_group": "I4/mmm", "property": "Bader charges", "method": {"name": "r²SCAN, with Bader's analysis of the density", "program": "our DFT code", "known_error": "In our tests on over 100 crystals, our DFT code's and VASP's mean charges of an element differed by 0.01 e in the median, and by about 0.3 e at most, in perchlorates, where our DFT code's match a calculation with all the electrons."}, "notes": ["Sites are numbered by element in the order of the structure's list, and are given only where an element's atoms differ by 0.05 e or more.", "A Bader charge is not an oxidation state: in a salt it's usually smaller, and in an alloy it also counts how the atoms share the space.", "Our own script averages the atoms' charges, and gives any maximum of the density on a bond between two like atoms of a non-metal or metalloid to those atoms.", "Electrons between the atoms, as in an electride, count as an atom's unless the density has a maximum there.", "The remaining notes are on the crystal's structure and ground state.", "Another structure of this formula, one from OQMD in space group I4/mmm too but with its atoms arranged differently, lies 26 meV per atom below the crystal."], "values": {"mean_charges_e": {"Cu": 0.12, "Ag": -0.05}, "charges_of_unlike_sites_e": {"Ag1": -0.12, "Ag2": -0.06, "Ag3": 0.0}, "mean_basin_volumes_Å3": {"Cu": 12.6, "Ag": 16.9}}, "structure": {"cell": {"a": 2.854, "c": 26.869}, "sites": [["Cu", "4e", 0, 0, 0.4339], ["Ag", "2a", 0, 0, 0], ["Ag", "4e", 0, 0, 0.1323], ["Ag", "4e", 0, 0, 0.2892]], "relaxed_in": "r²SCAN", "starting_structure": "a calculated one from the Open Quantum Materials Database"}, "ground_state": {"method": "r²SCAN", "program": "our DFT code", "energy_above_hull_meV_per_atom": 72, "magnetic_order": "none"}, "run_times": {"this_property": ["Our DFT code, r²SCAN single point with Bader charges (7 atoms, 784 k-points): 19 s on 4 vCPUs (AMD EPYC)."]}}